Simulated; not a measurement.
{"property": "capture of carriers at a defect's level", "host": "α-Al₂O₃", "formula": "Al2O3", "space_group": "R-3c", "defect": "Cl on a site of O next to La on a site of Al", "symbol": "Cl_O–La_Al", "level": "(+2/+1)", "series": ["Capture at the levels of Cl_O–La_Al in α-Al₂O₃", "Capture at the (+2/+1) level of Cl_O in α-Al₂O₃, alone and with a neighbouring defect", "Capture at the (+2/+1) level of La_Al in α-Al₂O₃, alone and with a neighbouring defect"], "method": "Every value is calculated by DFT, and not measured, in our plane-wave PAW DFT code. Each is under its method's name: the screened hybrid HSE06; DD-r²SCAN, which is r²SCAN with a share of 1/ε∞ = 0.322 of unscreened exact exchange; the middle-range hybrid HISS; or plain r²SCAN, whose gap is too narrow. The cell has 190 sites, on r²SCAN's lattice, with one mean-value k-point and smooth cutoffs centred on 510 eV (HSE06 and HISS) and 540 eV (DD-r²SCAN and r²SCAN). Each charge's start came from a search of many sites, shapes and spins in r²SCAN and HSE06, on an earlier build. HSE06 relaxed those starts. To find two states that a downhill path joins, one charge's structure is then given the other charge and relaxed. Each method relaxed both states at those spins, and followed each along the line through the minima, with closed shells kept unpolarised. Lower electronic states were searched for at both minima's structures, and not at the other points. The points take a looser SCF tolerance than the default, which moved a test's energy by under 0.2 meV. Where the carrier leaves its orbital on the defect, the difference of the two curves is extended as a straight line. Levels have Kumagai and Oba's correction (Phys. Rev. B 89, 195205), and count from that method's own band edges. The ions beyond the cell are added, as a second vibration that a point charge displaces, to the relaxation energies, Huang–Rhys factors, light, barriers and cross-sections. Cross-sections follow Alkauskas, Yan and Van de Walle (Phys. Rev. B 90, 075202), on each method's anharmonic curves. All take HSE06's electron–phonon coupling with the bands within 26 meV of the edge, uncorrected for the cell's charge, and a point charge's Sommerfeld factor at HSE06's harmonic mean mass. That analysis is by our own code. There is no spin–orbit coupling, dispersion term, vibrational entropy or narrowing of the gap by vibrations.", "lab_check": {"result": "This kind missed most of the marks that were set before it was compared with measurements. Only its levels passed. The figures are HSE06's, mostly for Si, Ge and GaN, and no gate oxide or silicon nitride was checked.", "levels": "Passed in HSE06 and DD-r²SCAN, and missed in the other two. 55 of 57 were found, and missed by 0.13 eV on average (10% of the gap), and by up to 0.67. DD-r²SCAN's missed by 0.13, HISS's by 0.18 and r²SCAN's by 0.28. Differences within a host missed by 0.14 eV, which is 90% of their mean size, though those over 0.2 eV had the right sign in 93% of pairs. The only three in oxides (Ga₂O₃ and ZnO) were all about 0.4 eV too shallow (34 to 71% of their depth). HSE06's gaps of GaN and AlN are 8% too narrow, and the other hybrids' 5 to 16% too wide. Oxides' gaps may be further off.", "relaxation_energies": "Missed. 20 were too large by 0.17 eV on average (53% of the measured mean), as an offset and not a factor, and the other hybrids' were larger still. In GaN about 0.07 eV of that comes from how the measured ones are defined. Changes within a host were good to 28%, and those over 0.1 eV had the right sign in 96% of pairs. Ten phonon energies were 37% too low, largely as they leave out the ions beyond the cell.", "light": "Missed. All 16 energies were too low, by 0.45 eV on average (17%; DD-r²SCAN's missed by 12% and HISS's by 11%) and by up to 1.3 in ZnO, though changes over 0.2 eV within a host all had the right sign. Ten widths in GaN were within 11% on average, but their order was unreliable.", "cross_sections": "Missed badly. 30 of 44 got a value. The 16 that release under three times their relaxation energy were off by a median factor of 10, and by up to 10⁵. The other 14 were off by a median factor of about 6,000, and by up to 10¹⁰ or more, nearly all too low, as were all 7 at attractive centres.", "barriers": "Missed. The cross-sections' own had a value for only 11, which missed by 0.02 eV on average, or as much as their size. Of the 16 classical barriers on the curves, 8 were under 0.1 eV, and the rest were 0.12 to 2.3 eV. So a high barrier or a small cross-section here doesn't show that the real capture is slow."}, "known_error": "A random sample, of 69 levels of 25 defects, was repeated in HSE06 in a cell about twice as large, at one k-point. In gaps over 2 eV the levels moved by 0.3% of the gap on average, the relaxation energies by 1.5% of their mean and the barriers by 5% of theirs. In narrower gaps those were 1.3%, 7% and 27%, the last mostly in a few cases. Cross-sections typically moved under twofold, but at worst by over 10⁵ (in Ge). By the later, fuller set of those repeats, about one in nine distances between the minima, and one in seven Huang–Rhys factors, moved by 10% or more. Searching 26 crossings in all coordinates changed their barriers by about 20% of their mean, and lowered 5 by over 0.1 eV. In a small cell, VASP's HSE06 repeated 172 sums of the two relaxation energies to 0.3% of their mean in the wider gaps, and to 0.5% in the narrower. In one more it ended in another electronic state, and was 55% higher. A barrier that rests on an extended curve is rough. Searching 61 defects again, with three times the random moves, found a lower state at 7 of their 183 stable charges (4%).", "definitions": "Q is the mass-weighted distance along the straight line from the higher charge's minimum (x = 0) to the lower's (x = 1). A charge's relaxation energy is its energy at the other's structure above its own minimum. Its phonon energy is from the cell's curvature along Q about that minimum, and its Huang–Rhys factor counts the phonons in its relaxation. A barrier on the curves is the least classical energy at which the two states meet, with the carrier at its band's edge. Tunnelling or a crossing off the line can make a real activation energy far lower, and a repulsive centre's field adds to it. Marcus's is (released − λ)²/4λ, for the mean relaxation energy λ, where the two are within twofold. A capture is inverted if it releases more than the final charge's relaxation energy. Light's energies are vertical ones, between the level and that band's edge. They're given where they lie in the gap and both charges keep the carrier on the defect, and don't show that it glows. A width is at half height, for a Gaussian. It takes one vibration along the line for all those in the cell, and so is narrower than they would give wherever soft and stiff ones both take part. A cross-section is for direct capture by many phonons alone, into one final structure, and is the coefficient over √(3kT/m), with the density-of-states mass. It leaves out capture through excited or hydrogen-like states, other vibrations, Auger capture and light, so a real one can be far larger. The carrier is taken to be in its band, though many oxides trap holes by themselves. A host's atom between the sites, with an empty site beside it, has sometimes just swung aside by about 1 Å, with its bonds whole. A small v is a vacancy.", "notes_with_values_in_HSE06_unless_they_name_another_method": ["Some of these results are doubtful; see the notes after them."], "band_gap_eV": {"HSE06": 8.11, "DD-r²SCAN": 10.15, "HISS": 9.45, "r²SCAN": 7.15}, "level_above_valence_band_eV": {"HSE06": 0.59, "DD-r²SCAN": 1.57, "HISS": 1.03, "r²SCAN": 0.01}, "distance_between_the_minima_u½Å": {"HSE06": 2.11, "DD-r²SCAN": 2.4, "HISS": 2.35, "r²SCAN": 1.5}, "longest_move_of_an_atom_Å": {"HSE06": 0.2, "DD-r²SCAN": 0.23, "HISS": 0.23, "r²SCAN": 0.13}, "part_of_each_relaxation_energy_from_ions_beyond_the_cell_eV": 0.39, "states": [{"charge": 2, "net_spin_μB": 1, "structure_in_HSE06": "One La lies 0.70 Å from a 6-fold site of Al, with 10 O at 2.15 to 3.02 Å and 1 Cl at 2.66 Å. One Cl lies on a 4-fold site of O, with 3 Al at 2.14 to 2.25 Å, 1 La at 2.66 Å and 6 O at 2.69 to 2.75 Å. Those two atoms are 2.66 Å apart.", "relaxation_energy_eV": {"HSE06": 1.02, "DD-r²SCAN": 1.4, "HISS": 1.36, "r²SCAN": 0.63}, "phonon_energy_meV": {"HSE06": 42, "DD-r²SCAN": 44, "HISS": 45, "r²SCAN": 32}, "Huang_Rhys_factor": {"HSE06": 18.0, "DD-r²SCAN": 26.0, "HISS": 25.0, "r²SCAN": 11.0}}, {"charge": 1, "net_spin_μB": 0, "structure_in_HSE06": "One La lies 0.71 Å from a 6-fold site of Al, with 9 O at 2.11 to 3.00 Å and 1 Cl at 2.66 Å. One Cl lies on a 4-fold site of O, with 3 Al at 2.14 to 2.24 Å, 1 La at 2.66 Å and 7 O at 2.68 to 2.77 Å. Those two atoms are 2.66 Å apart.", "relaxation_energy_eV": {"HSE06": 1.72, "DD-r²SCAN": 1.98, "HISS": 1.98, "r²SCAN": 1.02}, "phonon_energy_meV": {"HSE06": 52, "DD-r²SCAN": 52, "HISS": 53, "r²SCAN": 49}, "Huang_Rhys_factor": {"HSE06": 29.0, "DD-r²SCAN": 34.0, "HISS": 34.0, "r²SCAN": 16.0}}], "electron_capture": {"reaction": "Cl_O–La_Al(+2) + e⁻ → Cl_O–La_Al(+1)", "centre": "attractive", "energy_released_eV": {"HSE06": 7.52, "DD-r²SCAN": 8.58, "HISS": 8.42, "r²SCAN": 7.15}, "barrier_on_the_curves_eV": {"HSE06": "over 2.5", "DD-r²SCAN": "over 2.5", "HISS": "over 2.5", "r²SCAN": "over 2.5"}, "Marcus's_barrier_eV": {"HSE06": "over 2.5", "DD-r²SCAN": "over 2.5", "HISS": "over 2.5", "r²SCAN": "over 2.5"}, "emitted_light_eV": {"HSE06": 5.8, "DD-r²SCAN": 6.6, "HISS": 6.44, "r²SCAN": 6.13}, "its_width_at_0_K_eV": {"HSE06": 0.8, "DD-r²SCAN": 0.8, "HISS": 0.81, "r²SCAN": 0.69}, "absorbed_light_that_frees_the_carrier_eV": {"DD-r²SCAN": 9.98}, "doubts_on_the_cross_section": "In HSE06 the capture releases over three times its relaxation energy, where one vibration gives far too little, and other routes usually take over. An attractive centre often captures much faster through its hydrogen-like states.", "direct_multiphonon_cross_section_at_300_K_cm²": {"HSE06": "under 1e-24", "DD-r²SCAN": "under 1e-24", "HISS": "under 1e-24", "r²SCAN": "under 1e-24"}, "in_HSE06": {"coupling_eV_per_u½Å": 0.021, "coupling_taken_at": "Cl_O–La_Al(+1)", "Sommerfeld_factor_at_300_K": 20.0}}, "hole_capture": {"reaction": "Cl_O–La_Al(+1) + h⁺ → Cl_O–La_Al(+2)", "centre": "repulsive", "energy_released_eV": {"HSE06": 0.59, "DD-r²SCAN": 1.57, "HISS": 1.03, "r²SCAN": 0.01}, "barrier_rests_on_an_extended_curve_in": "DD-r²SCAN and HISS", "barrier_on_the_curves_eV": {"HSE06": 0.08, "DD-r²SCAN": 0.0, "HISS": 0.05}, "Marcus's_barrier_eV": {"HSE06": 0.11, "DD-r²SCAN": 0.0, "HISS": 0.06, "r²SCAN": 0.2}, "emitted_light_eV": {"DD-r²SCAN": 0.17}, "absorbed_light_that_frees_the_carrier_eV": {"HSE06": 2.31, "DD-r²SCAN": 3.55, "HISS": 3.01, "r²SCAN": 1.02}, "doubts_on_the_cross_section": "With the coupling at Cl_O–La_Al(+1) instead, HSE06 gives 5.4e-20 cm².", "direct_multiphonon_cross_section_at_300_K_cm²": {"HSE06": 1.1e-18, "DD-r²SCAN": 7.5e-18, "HISS": 2e-18, "r²SCAN": 7.1e-21}, "its_range_among_the_hybrids_in_decades": 0.8, "in_HSE06": {"coupling_eV_per_u½Å": 0.02, "coupling_taken_at": "Cl_O–La_Al(+2)", "Sommerfeld_factor_at_300_K": 0.0013, "coefficient_at_300_K_cm³_per_s": 8.7e-12, "cross_section_cm²": {"150 K": 1.3e-19, "450 K": 3.2e-18}, "its_activation_energy_near_300_K_eV": 0.07}}, "agreement_between_methods": {"the_level_lies": {"in the gap's lower half": "HSE06, DD-r²SCAN, HISS and r²SCAN"}, "the_lower_barrier_on_the_curves_is": {"the hole's": "HSE06, DD-r²SCAN, HISS and r²SCAN"}, "the_electron's_capture_is": {"inverted": "HSE06, DD-r²SCAN, HISS and r²SCAN"}, "the_hole's_capture_is": {"not inverted": "HSE06, HISS and r²SCAN", "inverted": "DD-r²SCAN"}, "range_of_λ_among_the_hybrids_as_percent_of_its_mean": 20}, "atoms_in_HSE06": {"orbital_that_takes_the_carrier": "By Löwdin's projections at x = 0.5 and one k-point, which can make like atoms differ, it has 36% on O6 (mostly p), 32% on O3 (mostly p) and 7% on La1 (mostly p), and 9% on the half of the atoms that is furthest from the defect.", "bonds_and_near_distances_that_change_most_Å_from_+2_to_+1": ["O6–Al5 2.263 → 1.987", "O3–O6 2.07 → 2.27", "O6–Al7 1.922 → 1.793", "Al5–O4 1.814 → 1.934", "Al4–O3 1.899 → 1.804", "O5–La1 3.315 → 3.222", "Al6–O7 1.886 → 1.979"], "columns": "atom | place at x = 0, in Å from the defect's middle | move to x = 1, in Å | moments at x = 0 and 1, in μB | Bader charges likewise", "nearest_atoms": ["La1 | 0.44 -0.76 -1.00 | -0.04 0.07 -0.03 | 0.04 0.00 | 2.10 2.08", "Cl1 | -0.44 0.76 1.00 | -0.02 0.01 0.03 | 0.01 0.00 | -0.87 -0.88", "Al1 | 0.52 2.39 2.01 | 0.01 0.00 0.00 | 0.00 0.00 | 2.57 2.57", "O1 | 1.48 1.11 -1.15 | 0.03 0.04 0.00 | 0.00 0.00 | -1.62 -1.63", "Al2 | -2.36 0.82 0.01 | -0.01 -0.01 0.00 | 0.00 0.00 | 2.58 2.58", "O2 | -1.69 -0.47 -1.23 | -0.05 -0.01 0.00 | 0.01 0.00 | -1.62 -1.63", "O3 | 1.37 -2.72 -1.22 | 0.03 0.19 0.05 | 0.32 0.00 | -1.38 -1.62", "Al3 | 0.50 -0.72 2.40 | 0.00 -0.01 -0.02 | 0.00 0.00 | 2.58 2.58", "O4 | -0.49 -1.92 -3.24 | 0.01 -0.04 0.02 | 0.00 0.00 | -1.70 -1.70", "O5 | -1.32 2.04 -1.21 | 0.01 -0.01 0.00 | 0.00 0.00 | -1.71 -1.71", "Al4 | 2.94 -2.09 -2.08 | -0.03 0.02 0.04 | 0.01 0.00 | 2.58 2.59", "Al5 | 0.37 -3.40 -2.63 | 0.10 -0.08 0.15 | 0.01 0.00 | 2.58 2.58", "O6 | 1.16 -4.77 -1.02 | -0.06 -0.02 -0.11 | 0.51 0.00 | -1.26 -1.71", "Al6 | 2.88 -4.76 -0.25 | -0.10 0.00 -0.07 | 0.01 0.00 | 2.59 2.59", "Al7 | 0.37 -6.18 -2.04 | 0.01 0.00 0.06 | 0.01 0.00 | 2.59 2.59", "O7 | 4.27 -4.74 1.01 | -0.02 -0.02 -0.01 | 0.00 0.00 | -1.72 -1.72"]}, "curves_in_HSE06": {"columns": "x | Q in u½Å | the cell's energy in eV above its own minimum, of Cl_O–La_Al(+2) | of Cl_O–La_Al(+1). Brackets mark a point that the curve leaves out, as one charge's electrons are changing their state there or before it, and a dash one that wasn't obtained.", "points": ["-1.56 | -3.30 | 2.603 | 7.939", "-1.16 | -2.44 | 1.405 | 5.758", "-0.77 | -1.63 | 0.609 | 3.964", "-0.40 | -0.84 | 0.159 | 2.534", "0.00 | 0.00 | 0.000 | 1.329", "0.25 | 0.53 | 0.056 | 0.762", "0.50 | 1.05 | 0.208 | 0.346", "0.75 | 1.58 | 0.414 | 0.088", "1.00 | 2.11 | 0.621 | 0.000", "1.32 | 2.78 | (0.914) | 0.150", "1.63 | 3.43 | – | 0.614", "1.94 | 4.08 | – | 1.418", "2.24 | 4.73 | – | 2.623"]}, "host_crystal": {"primitive_cell_Å": ["-4.7596 0.0000 0.0000", "2.3798 -4.1219 0.0000", "-2.3798 1.3740 4.3321"], "supercell_matrix": [[-2, -3, -1], [0, 2, -1], [3, 0, -1]], "nearest_image_Å": 12.7, "means_over_directions_in_r²SCAN": {"optical_permittivity": 3.1, "static_permittivity": 10.1, "mean_longitudinal_optical_phonon_meV": 108}, "masses_of_one_band_and_valley_in_HSE06": {"electron": {"density_of_states": 0.38, "harmonic_mean": 0.38}, "hole": {"density_of_states": 2.1, "harmonic_mean": 0.9}}}, "notes_on_the_results": {"notes_with_values_in_HSE06_unless_they_name_another_method": ["The search for starts, in HSE06 or r²SCAN, met a state well under its own lowest Cl_O–La_Al(+2), at this charge or another, in which the host had rearranged further or another defect had formed. That state wasn't taken as a start.", "In DD-r²SCAN and HISS the carrier changes its orbital on the defect between the minima. The curves keep to one orbital, so barriers beyond that change are less sure."]}, "run_times": ["HSE06 relaxation and search for lower electronic states in our DFT code, 3 runs (190 atoms): 19 to 31 s each on one H100.", "HSE06 in our DFT code: both charges' relaxations, the points of both curves, and the searches for lower electronic states (190 atoms): 153 s on one H100.", "HSE06 relaxation of the perfect supercell, and band edges in the primitive cell, in our DFT code (190 atoms): 22 s on one H200.", "HSE06 electron–phonon couplings with the band edges in our DFT code (190 atoms): 112 s on one H100.", "DD-r²SCAN in our DFT code: both charges' relaxations, the points of both curves, and the searches for lower electronic states (190 atoms): 260 s on one H100.", "DD-r²SCAN relaxation of the perfect supercell, and band edges in the primitive cell, in our DFT code (190 atoms): 14 s on one H200.", "HISS in our DFT code: both charges' relaxations, the points of both curves, and the searches for lower electronic states (190 atoms): 259 s on one H100.", "HISS relaxation of the perfect supercell, and band edges in the primitive cell, in our DFT code (190 atoms): 28 s on one H200.", "r²SCAN in our DFT code: both charges' relaxations, the points of both curves, and the searches for lower electronic states (190 atoms): 835 s on 32 vCPUs (AMD EPYC 9755).", "r²SCAN relaxation of the perfect supercell, and band edges in the primitive cell, in our DFT code (190 atoms): 12 s on 32 vCPUs (AMD EPYC)."]}